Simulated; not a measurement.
{"formula": "AuSn2As", "space_group": "R-3m", "property": "plasma frequency and Fermi velocity", "method": {"name": "r²SCAN", "program": "The DFT code and BoltzTraP2 26.3.1", "known_error": "In our tests on 28 metals, its plasma frequencies missed the measured ones by 13% in the median and were mostly too high, most of all in the magnets Fe and FeSn, at 1.7 and 2.6 times the measured."}, "notes": ["BoltzTraP2 interpolated the bands from 266 irreducible k-points. The sums over the Fermi surface are at 300 K, without spin–orbit coupling. The plasma frequency is Drude's, unscreened. All electrons are taken to have one mean free path λ, which isn't calculated. Correlations that make electrons heavier are left out."], "values": {"plasma_frequency_eV": 7.19, "rms_fermi_velocity_1e5_m_per_s": 12.7, "resistivity_times_mean_free_path_1e-16_ohm_m2": 12.6, "lowest_plasma_frequency_eV": 7.08, "highest_plasma_frequency_eV": 7.4, "resistivity_times_mean_free_path_along_best_axis_1e-16_ohm_m2": 12.1, "resistivity_times_mean_free_path_along_worst_axis_1e-16_ohm_m2": 12.9}, "structure": {"cell": {"a": 3.963, "c": 20.638}, "sites": [["Au", "3a", 0, 0, 0], ["Sn", "6c", 0, 0, 0.2502], ["As", "3b", 0, 0, 0.5]], "relaxed_in": "r²SCAN", "starting_structure": "a calculated one from the Alexandria database"}, "ground_state": {"method": "r²SCAN", "program": "dft", "energy_above_hull_meV_per_atom": 21, "magnetic_order": "none"}, "notes_on_the_results": {"notes": ["The plasma frequency is 7.08 eV in the ab plane and 7.40 along c, with a root mean square of 7.19. On their own k-mesh, these sums have 0.29 states per eV and atom at the Fermi level.", "The resistivity times λ is 12.9 × 10⁻¹⁶ Ω m² in the ab plane and 12.1 along c, with a harmonic mean of 12.6."]}, "run_times": {"this_property": ["r²SCAN single point with band energies, 3 runs (4 atoms, 500 k-points): from 10 s (bands at 98 k-points) to 22 s (bands at 320 k-points) on 4 vCPUs (AMD EPYC), summing to 48 s.", "BoltzTraP2, band interpolation and Boltzmann transport, 2 runs (4 atoms, 4 bands): 10 s (98 irreducible k-points) and 12 s (266 irreducible k-points) on 4 vCPUs (AMD EPYC).", "Together these used 4.7 vCPU-minutes."]}}